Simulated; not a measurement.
{"formula": "CePd2Zn3", "space_group": "P6/mmm", "property": "phonon-limited electrical resistivity", "method": {"name": "An attempt at harmonic phonons and their coupling to each spin's electrons by linear response in PBEsol, without spin–orbit coupling, and then at the Boltzmann equation with the spins held as they came out, whose result our own script scales to the converged plasma energies", "program": "dft"}, "notes": ["Magnons and disorder of the spins are left out. They add to the resistivity and mix the two spins' currents, the more so the nearer the ordering temperature is, which isn't calculated here. PBEsol treats the f electrons of Ce as ordinary band electrons, which is wrong where they are nearly localised. Spin–orbit coupling, which mixes the spins, is left out too, and may matter with Ce.", "These numbers are for spins that are held in order, which can itself make directions differ. If the real crystal orders only below 300 K, or not at all, then at 300 K its current isn't polarised, and any disordered moments may scatter more than the phonons do.", "It's in PBEsol since we don't run r²SCAN's linear response on magnets.", "The remaining notes are on the crystal's structure and ground state.", "r²SCAN leaves the 4f electron of trivalent Ce at the Fermi level, which can make an insulator a metal. A partly filled 4f shell has several states in r²SCAN, and a calculation can end in one that is up to 0.1 eV per atom above the lowest.", "r²SCAN can give a metal moments that are too large, or that the real one lacks, and can choose the wrong order."], "caution": "Some of these results are doubtful; see the notes after them.", "values": {"resistivity_300K_microohm_cm": null}, "structure": {"cell": {"a": 5.348, "c": 4.291}, "sites": [["Ce", "1a", 0, 0, 0], ["Pd", "2c", "1/3", "2/3", 0], ["Zn", "3g", 0.5, 0, 0.5]], "relaxed_in": "r²SCAN", "starting_structure": "a calculated one from the Materials Project"}, "ground_state": {"method": "r²SCAN", "program": "dft", "energy_above_hull_meV_per_atom": 0, "magnetic_order": "ferromagnetic", "kind_of_order_is_decided_in_this_method": false}, "notes_on_the_results": {"notes": ["No value is given. Its moments change by 100% with the smearing and k-points of the linear response, so they are too fragile for it.", "The run's numbers follow all the same. They may be far off.", "The DFT code relaxed the crystal again in PBEsol, starting from the ground state's magnetic order, where its volume is 4.0% smaller and its cell's proportions change by 3%. The moments within its atoms' spheres are 41% below the ground state's, and its net moment is 0.83 μB per formula unit, against the ground state's 1.40. Linear response gave its harmonic phonons and their coupling to each spin's electrons, on a mesh that stands for a supercell 12 Å wide.", "With the spins held as they came out, the Boltzmann equation gives a perfect crystal 24.9 μΩ cm from phonons at 300 K, as the inverse of its mean conductivity. It is 30.0 along a, 29.5 along b and 18.8 along c. The mean free path, weighted by the current, is 4.51 nm.", "Carriers, in PBEsol: those of each spin have a plasma energy of 2.83 eV and 0.79 states per eV per atom, with λ = 0.44 and λ_tr = 0.40. λ_tr counts each collision by how much it turns the current.", "The two spins conduct alike along every direction, so the current isn't polarised.", "By Drude's formula, the resistivity is scaled from the plasma energies on the Fermi surface's mesh to the converged ones. On half as many points along each axis of that mesh, it differs by up to 5%. For any spin that carries much of the current, the full mesh's density of states is within 3% of the converged one. The phonons' own mesh wasn't refined. At q = (0, 0.5, 0), q = (0, 0.5, 0.5), q = (0.25, 0, 0) and q = (0.25, 0, 0.5) in the reciprocal axes of the cell that is given, where a distortion would double the magnetic cell, the phonons are merely interpolated, so an instability there could be missed.", "The remaining notes are on the crystal's structure and ground state.", "The magnetic order is undecided, since the lowest states are too close to rank with confidence."], "on_the_method": {"known_error": "It leaves out magnons and disorder of the spins, and in our tests it gave 0.24 to 0.79 times the measured resistivities of seven magnets that are ordered at 300 K, and Fe's current a polarisation of 21%, against 77% measured in a film (arXiv:2412.20531), but no crystal in those tests has f electrons among its bands. Those runs had passed the checks that this one failed."}}, "run_times": {"this_property": ["PBEsol single point (12 atoms, 48 k-points, spin-polarised): 15 s on 4 vCPUs (AMD EPYC).", "PBEsol single point (12 atoms, 448 k-points, spin-polarised): 12 s on 16 vCPUs (AMD EPYC).", "PBEsol relaxation (12 atoms, 180 k-points, spin-polarised, 5 steps): 55 s on 16 vCPUs (AMD EPYC).", "PBEsol DFPT electron–phonon coupling with its ground state and Boltzmann resistivity (12 atoms, 216 k-points, 8-point q-mesh, 4,096-point fine k- and q-mesh, spin-polarised): 2.1 h on 60 vCPUs (AMD EPYC).", "Together these used 129 vCPU-hours."]}}